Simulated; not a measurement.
{"material": "amorphous Sc₀.₉Si₀.₁O₁.₅₅ on Ge", "family": "amorphous insulators on silicon, germanium and other cubic channels", "design": {"channel": "Ge", "host": "Sc", "guest": "Si", "share": 0.1, "nitrogen": 0}, "what": "one periodic stack of amorphous Sc₀.₉Si₀.₁O₁.₅₅ and Ge(001), with two interfaces", "formula": "Sc46Ge88O95Si5", "method": "A stack is periodic, with two abrupt interfaces on Ge(001), and has no native oxide, interlayer, hydrogen or fixed charge. The insulator has just enough extra anions to take the electrons of the faces' cut bonds. The insulator was melted and quenched between the faces by the learned potential PET-MAD, with every mass set to 25 u, under restraints that keep the channel whole, its back bonds free of anions, the anions apart and the film unpolarised. Then r²SCAN relaxed it for up to about eight steps at one k-point, with the channel's inner planes held, and lined up the two sides by the potentials at their atoms. The insulator's edges are medians over 6 cells of the glass alone, which PET-MAD quenched and r²SCAN relaxed. They are from PBE0 with 1/ε∞ of exact exchange, in one snapshot of PET-MAD's zero-point and 300 K vibrations. The channel's edges are HSE06's at r²SCAN's lattice, with the valence edge raised as spin–orbit coupling raises r²SCAN's. The code is our DFT code, but for the channel's lattice and spin–orbit shift and the glass's ε∞, which are VASP's.", "check_against_measurements": {"summary": "This method failed its check, against internal photoemission from one group on 12 channels and photoemission from seven groups on silicon. Between channels, a change in the insulator's conduction edge over the channel's valence edge was 0.68 eV off (root mean square), where 0.5 was allowed and predicting no change gives 0.70. A change of insulator was 0.69 eV off for electrons, against 0.64, and 0.87 for holes, against 0.92. Without silica, both were about twice as far off as predicting no change. Against internal photoemission, the conduction edges of insulators other than silica lay 0.5 eV too low on silicon, on average, and 0.5 eV too high on germanium. Barriers for holes were 0.7 eV too high on average, and Al₂O₃'s and HfO₂'s on silicon 0.9 to 2.3 eV too high. Nine of the alloy channels weren't compared, SiGe among them. The channel's gap, which the barrier for electrons subtracts, is unchecked, as are the density, the permittivity and the bonds.", "properties": {}}, "caveats": ["The potential feels no long-range field, and it sets where the ions near the interface end up, and so the interface's dipole. Melting eight pairs again in r²SCAN moved their mean barriers by up to 0.7 eV, and the standard errors leave that out.", "A stack has a gap if r²SCAN gives it over 0.3 eV at its one k-point. The others are averaged in, and the mean is unsound if they are the majority.", "By our own rule, a cell is partly crystallised if its cations' strongest Bragg peak is over half a perfect crystal's. Glassy ones have 0.15 to 0.4 of it, and some lie between.", "The hybrid's gaps of these glasses can miss those of real films by about 2 eV either way. Silica's is 9.9 eV against a measured 8.9 (Afanas'ev and Stesmans, 2000)."], "this_stack": {"electron_barrier_ev": 3.113, "hole_barrier_ev": 2.434, "r2scan_gap_at_one_k_point_ev": 0.474}, "mean_of_all_stacks": {"electron_barrier_ev": 2.88, "hole_barrier_ev": 2.667, "percent_with_a_gap": 100.0}, "partly_crystallised": false, "strongest_bragg_peak_of_the_cations": 0.213, "mean_atom_of_the_channel_faces": {"bonds_to_insulator_anions": 1.938, "bonds_to_insulator_cations": 0.0, "bonds_along_the_face": 0.0, "share_with_under_four_bonds": 0.062}, "largest_force_left_ev_angstrom": 0.237, "quench_ps": 13.8, "structure_from_learned_potential": {"lattice_angstrom": [[11.361, 0.0, 0.0], [0.0, 11.361, 0.0], [0.0, 0.0, 32.37]], "sites_fractional": [["Ge", 0.0047, 0.9846, 0.4337], ["Ge", 0.2736, 0.302, 0.45], ["Ge", 0.9984, 0.4859, 0.4319], ["Ge", 0.2933, 0.7772, 0.437], ["Ge", 0.5078, 0.9882, 0.4351], ["Ge", 0.7883, 0.2785, 0.4442], ["Ge", 0.4952, 0.5036, 0.4338], ["Ge", 0.8095, 0.7616, 0.4473], ["Ge", 0.1396, 0.3713, 0.3931], ["Ge", 0.3787, 0.1401, 0.4028], ["Ge", 0.1419, 0.8736, 0.3929], ["Ge", 0.3875, 0.637, 0.3899], ["Ge", 0.6348, 0.3728, 0.3982], ["Ge", 0.8842, 0.1319, 0.397], ["Ge", 0.6508, 0.8649, 0.3987], ["Ge", 0.8872, 0.631, 0.3929], ["Ge", 0.0057, 0.2513, 0.3511], ["Ge", 0.2585, 0.0124, 0.3531], ["Ge", 0.0094, 0.7543, 0.3499], ["Ge", 0.2552, 0.5074, 0.3505], ["Ge", 0.5042, 0.2528, 0.3538], ["Ge", 0.7561, 0.0048, 0.3534], ["Ge", 0.515, 0.7599, 0.3502], ["Ge", 0.7517, 0.5042, 0.3527], ["Ge", 0.125, 0.125, 0.3071], ["Ge", 0.375, 0.375, 0.3071], ["Ge", 0.125, 0.625, 0.3071], ["Ge", 0.375, 0.875, 0.3071], ["Ge", 0.625, 0.125, 0.3071], ["Ge", 0.875, 0.375, 0.3071], ["Ge", 0.625, 0.625, 0.3071], ["Ge", 0.875, 0.875, 0.3071], ["Ge", 0.0, 0.0, 0.2632], ["Ge", 0.25, 0.25, 0.2632], ["Ge", 0.0, 0.5, 0.2632], ["Ge", 0.25, 0.75, 0.2632], ["Ge", 0.5, 0.0, 0.2632], ["Ge", 0.75, 0.25, 0.2632], ["Ge", 0.5, 0.5, 0.2632], ["Ge", 0.75, 0.75, 0.2632], ["Ge", 0.125, 0.375, 0.2194], ["Ge", 0.375, 0.125, 0.2194], ["Ge", 0.125, 0.875, 0.2194], ["Ge", 0.375, 0.625, 0.2194], ["Ge", 0.625, 0.375, 0.2194], ["Ge", 0.875, 0.125, 0.2194], ["Ge", 0.625, 0.875, 0.2194], ["Ge", 0.875, 0.625, 0.2194], ["Ge", 0.0, 0.25, 0.1755], ["Ge", 0.25, 0.0, 0.1755], ["Ge", 0.0, 0.75, 0.1755], ["Ge", 0.25, 0.5, 0.1755], ["Ge", 0.5, 0.25, 0.1755], ["Ge", 0.75, 0.0, 0.1755], ["Ge", 0.5, 0.75, 0.1755], ["Ge", 0.75, 0.5, 0.1755], ["Ge", 0.125, 0.125, 0.1316], ["Ge", 0.375, 0.375, 0.1316], ["Ge", 0.125, 0.625, 0.1316], ["Ge", 0.375, 0.875, 0.1316], ["Ge", 0.625, 0.125, 0.1316], ["Ge", 0.875, 0.375, 0.1316], ["Ge", 0.625, 0.625, 0.1316], ["Ge", 0.875, 0.875, 0.1316], ["Ge", 0.001, 0.0008, 0.0895], ["Ge", 0.2534, 0.2484, 0.0853], ["Ge", 0.0033, 0.4991, 0.0862], ["Ge", 0.2525, 0.7479, 0.0847], ["Ge", 0.5007, 0.9985, 0.083], ["Ge", 0.752, 0.2468, 0.0853], ["Ge", 0.501, 0.4978, 0.086], ["Ge", 0.7447, 0.7528, 0.0897], ["Ge", 0.1209, 0.366, 0.0412], ["Ge", 0.3786, 0.1286, 0.0368], ["Ge", 0.1239, 0.8828, 0.0447], ["Ge", 0.3777, 0.6194, 0.0397], ["Ge", 0.6295, 0.3749, 0.0407], ["Ge", 0.8891, 0.1261, 0.0435], ["Ge", 0.6222, 0.859, 0.0404], ["Ge", 0.8741, 0.6354, 0.0483], ["Ge", 0.0132, 0.2342, 0.9893], ["Ge", 0.226, 0.0167, 0.997], ["Ge", 0.9751, 0.7785, 0.0027], ["Ge", 0.2591, 0.4791, 0.9968], ["Ge", 0.4854, 0.2827, 0.9908], ["Ge", 0.7729, 0.979, 0.0061], ["Ge", 0.5265, 0.706, 0.9911], ["Ge", 0.7538, 0.5175, 0.0023], ["O", 0.2549, 0.601, 0.5541], ["O", 0.3547, 0.9457, 0.775], ["O", 0.4918, 0.9658, 0.9132], ["Sc", 0.2296, 0.624, 0.6497], ["Sc", 0.8683, 0.7133, 0.682], ["O", 0.0148, 0.6354, 0.6401], ["O", 0.271, 0.7202, 0.6975], ["O", 0.2629, 0.7668, 0.6143], ["O", 0.5749, 0.0224, 0.483], ["Sc", 0.8124, 0.1125, 0.6597], ["O", 0.1977, 0.2681, 0.5994], ["O", 0.885, 0.4001, 0.4577], ["O", 0.979, 0.3923, 0.5502], ["O", 0.3083, 0.9375, 0.8533], ["O", 0.4686, 0.7929, 0.822], ["O", 0.9539, 0.0583, 0.6282], ["O", 0.5128, 0.6319, 0.7271], ["Sc", 0.6844, 0.6748, 0.7508], ["Sc", 0.5068, 0.6042, 0.8356], ["O", 0.5198, 0.5363, 0.5691], ["Sc", 0.631, 0.9266, 0.703], ["Sc", 0.1156, 0.2829, 0.5485], ["O", 0.7306, 0.0847, 0.8839], ["O", 0.0251, 0.0983, 0.7546], ["O", 0.862, 0.7216, 0.7476], ["O", 0.7666, 0.4893, 0.5459], ["Sc", 0.4888, 0.8968, 0.5224], ["O", 0.6578, 0.6828, 0.8124], ["Si", 0.9628, 0.7174, 0.6021], ["Sc", 0.2257, 0.3514, 0.7036], ["Sc", 0.9965, 0.4481, 0.6632], ["Sc", 0.9928, 0.5384, 0.9365], ["O", 0.4042, 0.3504, 0.6832], ["Sc", 0.8214, 0.3427, 0.5725], ["O", 0.5865, 0.2724, 0.8439], ["Sc", 0.9109, 0.8006, 0.9064], ["Sc", 0.1735, 0.8203, 0.8379], ["O", 0.0966, 0.6035, 0.7462], ["O", 0.0987, 0.8862, 0.7779], ["Si", 0.1328, 0.0522, 0.5153], ["O", 0.5255, 0.7851, 0.6175], ["O", 0.6096, 0.3408, 0.7366], ["O", 0.9052, 0.8848, 0.4597], ["Sc", 0.9577, 0.9852, 0.5701], ["Sc", 0.9528, 0.2587, 0.7562], ["Sc", 0.6758, 0.8647, 0.5936], ["O", 0.7997, 0.6719, 0.4914], ["Sc", 0.7, 0.0846, 0.528], ["O", 0.4534, 0.7302, 0.9456], ["O", 0.995, 0.8411, 0.6936], ["O", 0.7718, 0.2358, 0.7885], ["O", 0.101, 0.9204, 0.53], ["Sc", 0.4388, 0.1744, 0.6952], ["O", 0.6518, 0.4998, 0.8606], ["O", 0.6102, 0.8385, 0.7575], ["Sc", 0.9197, 0.5459, 0.5209], ["Sc", 0.9222, 0.555, 0.7592], ["O", 0.3972, 0.582, 0.6363], ["O", 0.1293, 0.1286, 0.9791], ["O", 0.04, 0.8415, 0.8715], ["Sc", 0.5814, 0.1347, 0.6125], ["Si", 0.2179, 0.5709, 0.7714], ["O", 0.2788, 0.6977, 0.7799], ["O", 0.8713, 0.879, 0.9756], ["O", 0.7607, 0.5113, 0.7745], ["O", 0.4133, 0.4909, 0.8767], ["O", 0.2645, 0.7112, 0.8783], ["O", 0.5666, 0.0061, 0.565], ["O", 0.7986, 0.9538, 0.5518], ["Sc", 0.3634, 0.8584, 0.9145], ["Sc", 0.9144, 0.9517, 0.7593], ["O", 0.0237, 0.1278, 0.5378], ["O", 0.9975, 0.6657, 0.5574], ["O", 0.1824, 0.5202, 0.8179], ["O", 0.0359, 0.8429, 0.6022], ["O", 0.049, 0.3529, 0.7149], ["Sc", 0.4189, 0.6822, 0.5802], ["O", 0.2785, 0.1809, 0.7235], ["O", 0.6879, 0.9892, 0.64], ["O", 0.8627, 0.4644, 0.9689], ["Sc", 0.0814, 0.9557, 0.652], ["O", 0.5552, 0.0789, 0.7262], ["O", 0.1114, 0.063, 0.4652], ["O", 0.5039, 0.4853, 0.7923], ["O", 0.4623, 0.2598, 0.5968], ["O", 0.0186, 0.7082, 0.9573], ["O", 0.2504, 0.115, 0.5321], ["O", 0.6043, 0.4934, 0.6601], ["Sc", 0.6034, 0.0861, 0.9236], ["O", 0.2019, 0.3444, 0.497], ["O", 0.6441, 0.6063, 0.9766], ["Si", 0.4179, 0.9304, 0.8209], ["Sc", 0.5417, 0.674, 0.6656], ["Sc", 0.6633, 0.8603, 0.8212], ["Sc", 0.734, 0.3857, 0.6788], ["Sc", 0.6869, 0.1212, 0.8303], ["O", 0.5582, 0.5776, 0.4743], ["O", 0.1888, 0.5224, 0.9502], ["O", 0.5401, 0.2608, 0.9394], ["O", 0.6964, 0.7462, 0.6873], ["O", 0.0582, 0.5458, 0.4782], ["O", 0.4043, 0.8797, 0.4582], ["O", 0.4691, 0.8488, 0.6923], ["O", 0.3509, 0.8276, 0.5455], ["Sc", 0.1873, 0.7767, 0.556], ["Sc", 0.546, 0.3791, 0.8885], ["O", 0.4278, 0.0701, 0.6449], ["O", 0.7755, 0.7956, 0.8659], ["O", 0.8274, 0.7486, 0.6141], ["O", 0.2911, 0.472, 0.7456], ["O", 0.1721, 0.4589, 0.6582], ["Sc", 0.4748, 0.4584, 0.7304], ["Sc", 0.6562, 0.388, 0.7995], ["O", 0.8578, 0.3702, 0.6319], ["O", 0.2082, 0.9426, 0.6995], ["O", 0.8387, 0.2517, 0.7069], ["O", 0.2602, 0.9279, 0.956], ["O", 0.7954, 0.0199, 0.7138], ["O", 0.5402, 0.0057, 0.8253], ["Sc", 0.2022, 0.037, 0.7502], ["Sc", 0.3423, 0.8991, 0.6507], ["Sc", 0.6954, 0.1803, 0.7354], ["O", 0.7552, 0.2192, 0.4918], ["O", 0.7862, 0.9794, 0.7991], ["Sc", 0.2513, 0.5472, 0.8898], ["O", 0.8665, 0.5306, 0.6963], ["O", 0.3762, 0.3892, 0.9764], ["O", 0.7274, 0.1909, 0.5775], ["O", 0.5935, 0.7684, 0.5409], ["Sc", 0.6384, 0.6002, 0.5268], ["O", 0.2406, 0.7045, 0.4801], ["Sc", 0.4784, 0.4278, 0.6201], ["Sc", 0.4226, 0.7847, 0.7478], ["Sc", 0.3103, 0.1449, 0.5945], ["O", 0.682, 0.0645, 0.9764], ["Sc", 0.2325, 0.5375, 0.4998], ["O", 0.2198, 0.0044, 0.6188], ["Sc", 0.7899, 0.6215, 0.8501], ["Si", 0.0456, 0.4813, 0.8324], ["O", 0.073, 0.4678, 0.8813], ["O", 0.6543, 0.2215, 0.6629], ["Sc", 0.1325, 0.7815, 0.7293], ["O", 0.8845, 0.6243, 0.9015], ["O", 0.9998, 0.3813, 0.8006], ["O", 0.3629, 0.4378, 0.4571], ["O", 0.955, 0.5892, 0.8223]]}, "structure_after_r2scan": {"lattice_angstrom": [[11.361, 0.0, 0.0], [0.0, 11.361, 0.0], [0.0, 0.0, 32.37]], "sites_fractional": [["Ge", 0.9903, 0.9815, 0.4335], ["Ge", 0.2549, 0.3024, 0.4481], ["Ge", 0.9804, 0.4853, 0.4342], ["Ge", 0.2798, 0.7734, 0.4341], ["Ge", 0.4898, 0.9865, 0.4353], ["Ge", 0.7711, 0.2738, 0.4436], ["Ge", 0.4799, 0.5016, 0.4353], ["Ge", 0.7918, 0.7636, 0.4464], ["Ge", 0.1244, 0.3762, 0.3936], ["Ge", 0.3695, 0.1391, 0.4021], ["Ge", 0.1301, 0.8745, 0.3924], ["Ge", 0.3813, 0.635, 0.3893], ["Ge", 0.6229, 0.3743, 0.399], ["Ge", 0.8744, 0.1306, 0.3972], ["Ge", 0.6372, 0.8689, 0.3993], ["Ge", 0.8767, 0.6318, 0.394], ["Ge", 0.0001, 0.2483, 0.3509], ["Ge", 0.2527, 0.0092, 0.3525], ["Ge", 0.0037, 0.7499, 0.3497], ["Ge", 0.2503, 0.5038, 0.3502], ["Ge", 0.4996, 0.2512, 0.3531], ["Ge", 0.7508, 0.0017, 0.3527], ["Ge", 0.5111, 0.7572, 0.3496], ["Ge", 0.7469, 0.5015, 0.3527], ["Ge", 0.125, 0.125, 0.3071], ["Ge", 0.375, 0.375, 0.3071], ["Ge", 0.125, 0.625, 0.3071], ["Ge", 0.375, 0.875, 0.3071], ["Ge", 0.625, 0.125, 0.3071], ["Ge", 0.875, 0.375, 0.3071], ["Ge", 0.625, 0.625, 0.3071], ["Ge", 0.875, 0.875, 0.3071], ["Ge", 0.0, 0.0, 0.2632], ["Ge", 0.25, 0.25, 0.2632], ["Ge", 0.0, 0.5, 0.2632], ["Ge", 0.25, 0.75, 0.2632], ["Ge", 0.5, 0.0, 0.2632], ["Ge", 0.75, 0.25, 0.2632], ["Ge", 0.5, 0.5, 0.2632], ["Ge", 0.75, 0.75, 0.2632], ["Ge", 0.125, 0.375, 0.2194], ["Ge", 0.375, 0.125, 0.2194], ["Ge", 0.125, 0.875, 0.2194], ["Ge", 0.375, 0.625, 0.2194], ["Ge", 0.625, 0.375, 0.2194], ["Ge", 0.875, 0.125, 0.2194], ["Ge", 0.625, 0.875, 0.2194], ["Ge", 0.875, 0.625, 0.2194], ["Ge", 0.0, 0.25, 0.1755], ["Ge", 0.25, 0.0, 0.1755], ["Ge", 0.0, 0.75, 0.1755], ["Ge", 0.25, 0.5, 0.1755], ["Ge", 0.5, 0.25, 0.1755], ["Ge", 0.75, 0.0, 0.1755], ["Ge", 0.5, 0.75, 0.1755], ["Ge", 0.75, 0.5, 0.1755], ["Ge", 0.125, 0.125, 0.1316], ["Ge", 0.375, 0.375, 0.1316], ["Ge", 0.125, 0.625, 0.1316], ["Ge", 0.375, 0.875, 0.1316], ["Ge", 0.625, 0.125, 0.1316], ["Ge", 0.875, 0.375, 0.1316], ["Ge", 0.625, 0.625, 0.1316], ["Ge", 0.875, 0.875, 0.1316], ["Ge", 0.0054, 0.9967, 0.0882], ["Ge", 0.254, 0.2465, 0.0867], ["Ge", 0.9996, 0.5013, 0.0875], ["Ge", 0.2518, 0.7471, 0.0855], ["Ge", 0.5011, 0.9977, 0.0843], ["Ge", 0.7473, 0.2493, 0.0865], ["Ge", 0.4995, 0.4957, 0.0865], ["Ge", 0.7449, 0.7517, 0.0903], ["Ge", 0.129, 0.3786, 0.0434], ["Ge", 0.3776, 0.128, 0.0388], ["Ge", 0.1251, 0.8745, 0.0416], ["Ge", 0.3733, 0.6161, 0.0409], ["Ge", 0.6222, 0.3704, 0.0406], ["Ge", 0.8666, 0.1108, 0.0452], ["Ge", 0.6161, 0.8529, 0.0416], ["Ge", 0.8678, 0.6301, 0.048], ["Ge", 0.0293, 0.2111, 0.013], ["Ge", 0.2369, 0.0125, 0.9977], ["Ge", 0.9705, 0.7693, 0.0027], ["Ge", 0.2592, 0.4821, 0.9942], ["Ge", 0.4775, 0.2763, 0.9918], ["Ge", 0.7604, 0.9645, 0.0034], ["Ge", 0.5201, 0.6993, 0.9931], ["Ge", 0.7453, 0.5104, 0.0035], ["O", 0.2173, 0.6031, 0.5529], ["O", 0.3011, 0.9777, 0.7795], ["O", 0.519, 0.9115, 0.8978], ["Sc", 0.1781, 0.6378, 0.6494], ["Sc", 0.8149, 0.7305, 0.6868], ["O", 0.9628, 0.6533, 0.646], ["O", 0.2103, 0.7491, 0.6936], ["O", 0.2168, 0.7762, 0.6123], ["O", 0.5457, 0.0241, 0.4842], ["Sc", 0.7606, 0.1319, 0.661], ["O", 0.1477, 0.274, 0.5985], ["O", 0.8686, 0.3932, 0.4569], ["O", 0.9391, 0.3978, 0.5511], ["O", 0.2812, 0.9533, 0.8597], ["O", 0.4153, 0.8191, 0.8185], ["O", 0.9031, 0.082, 0.6295], ["O", 0.4652, 0.6566, 0.7325], ["Sc", 0.6315, 0.7114, 0.7605], ["Sc", 0.456, 0.6207, 0.843], ["O", 0.4825, 0.5472, 0.5729], ["Sc", 0.5772, 0.949, 0.7048], ["Sc", 0.0768, 0.2909, 0.5462], ["O", 0.6938, 0.082, 0.8814], ["O", 0.9694, 0.1117, 0.7565], ["O", 0.8108, 0.7463, 0.7529], ["O", 0.735, 0.5051, 0.5483], ["Sc", 0.4495, 0.9058, 0.5235], ["O", 0.6066, 0.7174, 0.8253], ["Si", 0.9133, 0.7326, 0.6068], ["Sc", 0.1778, 0.3701, 0.7059], ["Sc", 0.9474, 0.4664, 0.6681], ["Sc", 0.9678, 0.5322, 0.9365], ["O", 0.3588, 0.3673, 0.687], ["Sc", 0.7819, 0.3569, 0.5754], ["O", 0.5546, 0.2887, 0.8456], ["Sc", 0.907, 0.7882, 0.9065], ["Sc", 0.1645, 0.8301, 0.8331], ["O", 0.0458, 0.6222, 0.7479], ["O", 0.0598, 0.9037, 0.7825], ["Si", 0.1007, 0.0514, 0.5178], ["O", 0.485, 0.794, 0.6195], ["O", 0.5765, 0.3761, 0.7391], ["O", 0.89, 0.8836, 0.4592], ["Sc", 0.9182, 0.9998, 0.5727], ["Sc", 0.9032, 0.274, 0.7575], ["Sc", 0.6312, 0.8774, 0.5961], ["O", 0.7748, 0.6764, 0.4906], ["Sc", 0.6597, 0.096, 0.5304], ["O", 0.4389, 0.7268, 0.9496], ["O", 0.9361, 0.865, 0.6997], ["O", 0.7287, 0.2553, 0.7877], ["O", 0.0609, 0.9237, 0.5347], ["Sc", 0.38, 0.1881, 0.6953], ["O", 0.6048, 0.5154, 0.8667], ["O", 0.5553, 0.8664, 0.7595], ["Sc", 0.89, 0.5569, 0.524], ["Sc", 0.872, 0.5812, 0.7647], ["O", 0.3484, 0.5969, 0.6389], ["O", 0.1231, 0.1221, 0.9842], ["O", 0.0475, 0.8051, 0.8735], ["Sc", 0.5315, 0.1484, 0.6142], ["Si", 0.169, 0.591, 0.7718], ["O", 0.2263, 0.7207, 0.7791], ["O", 0.8686, 0.8721, 0.9762], ["O", 0.7162, 0.5483, 0.7891], ["O", 0.3718, 0.4761, 0.8787], ["O", 0.2914, 0.701, 0.8741], ["O", 0.5227, 0.0191, 0.5663], ["O", 0.758, 0.9686, 0.5554], ["Sc", 0.363, 0.8463, 0.9104], ["Sc", 0.8564, 0.9644, 0.7603], ["O", 0.9904, 0.1333, 0.5364], ["O", 0.9582, 0.6782, 0.5631], ["O", 0.1415, 0.5398, 0.8189], ["O", 0.9781, 0.8611, 0.6092], ["O", 0.0028, 0.3702, 0.718], ["Sc", 0.3798, 0.6925, 0.5823], ["O", 0.2221, 0.1995, 0.7244], ["O", 0.6373, 0.0064, 0.6421], ["O", 0.8536, 0.4457, 0.972], ["Sc", 0.0217, 0.9781, 0.6571], ["O", 0.5019, 0.1055, 0.7274], ["O", 0.0928, 0.0541, 0.4674], ["O", 0.461, 0.5097, 0.796], ["O", 0.4098, 0.2729, 0.6023], ["O", 0.0122, 0.6985, 0.9573], ["O", 0.2186, 0.1104, 0.5357], ["O", 0.5509, 0.5134, 0.666], ["Sc", 0.5766, 0.0652, 0.9215], ["O", 0.1786, 0.3402, 0.4948], ["O", 0.6354, 0.5993, 0.9777], ["Si", 0.379, 0.9591, 0.8221], ["Sc", 0.4939, 0.6931, 0.67], ["Sc", 0.6284, 0.8875, 0.8442], ["Sc", 0.6869, 0.4101, 0.6814], ["Sc", 0.6494, 0.1387, 0.8281], ["O", 0.5295, 0.5757, 0.478], ["O", 0.1772, 0.5163, 0.9497], ["O", 0.5215, 0.2425, 0.9404], ["O", 0.6466, 0.7675, 0.6922], ["O", 0.0322, 0.5441, 0.482], ["O", 0.3849, 0.878, 0.4569], ["O", 0.4165, 0.8669, 0.6942], ["O", 0.3118, 0.8274, 0.5436], ["Sc", 0.1477, 0.7759, 0.5557], ["Sc", 0.5122, 0.3827, 0.8925], ["O", 0.3747, 0.0783, 0.6465], ["O", 0.767, 0.8071, 0.8716], ["O", 0.7747, 0.7565, 0.6167], ["O", 0.2454, 0.4961, 0.7461], ["O", 0.1216, 0.4732, 0.6596], ["Sc", 0.4319, 0.4819, 0.7331], ["Sc", 0.6119, 0.4117, 0.8028], ["O", 0.8102, 0.3966, 0.6342], ["O", 0.1514, 0.9631, 0.7038], ["O", 0.7921, 0.2699, 0.7068], ["O", 0.2993, 0.9574, 0.9537], ["O", 0.7399, 0.0418, 0.7165], ["O", 0.4966, 0.0377, 0.8271], ["Sc", 0.1462, 0.0588, 0.7543], ["Sc", 0.2778, 0.9063, 0.6559], ["Sc", 0.6431, 0.2065, 0.7345], ["O", 0.7292, 0.2169, 0.4907], ["O", 0.7393, 0.9887, 0.8037], ["Sc", 0.2211, 0.5479, 0.8877], ["O", 0.8136, 0.5467, 0.7032], ["O", 0.3737, 0.3871, 0.9762], ["O", 0.6792, 0.2085, 0.5792], ["O", 0.5564, 0.7798, 0.5428], ["Sc", 0.6023, 0.6096, 0.5311], ["O", 0.2233, 0.6946, 0.4749], ["Sc", 0.4294, 0.4414, 0.6253], ["Sc", 0.3816, 0.8116, 0.7524], ["Sc", 0.2604, 0.1496, 0.5977], ["O", 0.6736, 0.0432, 0.9704], ["Sc", 0.2109, 0.5356, 0.4989], ["O", 0.1622, 0.0151, 0.6233], ["Sc", 0.7459, 0.6316, 0.8539], ["Si", 0.0062, 0.4943, 0.8339], ["O", 0.0417, 0.4699, 0.882], ["O", 0.6053, 0.2418, 0.6646], ["Sc", 0.0818, 0.8043, 0.7318], ["O", 0.8512, 0.6186, 0.9062], ["O", 0.9574, 0.3954, 0.8029], ["O", 0.3474, 0.4323, 0.4567], ["O", 0.9169, 0.604, 0.8271]]}, "definitions": "The barrier for holes is the channel's valence edge less the insulator's, and that for electrons is the insulator's conduction edge less the channel's. By our own rule, the glass's valence edge passes over one filled level for every 20 anions, which in oxides usually puts it 0.2 to 0.7 eV under the highest, and with nitrogen can put it further. Its conduction edge passes over up to as many empty levels that are spread over fewer than ten atoms.", "run_times": ["r²SCAN and HSE06 on the channel's crystal in our DFT code (8 atoms): 44 s on 16 vCPUs (Intel Xeon).", "melt, quench and vibrations of the glass with PET-MAD, 6 runs (107 atoms): 1,843 to 2,151 s each on 4 vCPUs (AMD EPYC).", "r²SCAN relaxation of the glass in our DFT code, 6 runs (107 atoms): 164 to 900 s each on 16 vCPUs (AMD EPYC, Intel Xeon).", "levels of the glass in our DFT code, once with HSE06 and twice with dielectric-dependent PBE0, 6 runs (107 atoms): 231 to 603 s each on 16 vCPUs (AMD EPYC, Intel Xeon).", "melt and quench of the insulator on the channel with PET-MAD, 10 runs (234 atoms): 520 to 1,463 s each on 16 vCPUs (AMD EPYC, Intel Xeon).", "r²SCAN relaxation of the stack in our DFT code, 10 runs (234 atoms): 180 to 473 s each on 16 vCPUs (AMD EPYC, Intel Xeon)."]}